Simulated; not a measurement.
{"formula": "Ba3Pd2Bi7", "space_group": "Cmmm", "property": "electric field gradients and quadrupole couplings", "method": {"name": "r²SCAN+rVV10", "program": "our DFT code", "known_error": "In our tests on 74 crystals, 83 quadrupole couplings of various elements lay typically 10% from the measured ones, and within 25% four times in five, though small ones can be far off."}, "notes": ["The gradients are for atoms at rest. Vzz is the tensor's principal value of largest size. A coupling is the size of eQVzz/h, for the isotope's tabulated quadrupole moment Q (Stone, IAEA, INDC(NDS)-0833, 2021, and for Bi arXiv:2503.19488). A site's number counts its element's sites in the structure's order. The gradients are calculated with harder PAW data than usual, which can change the gradients at elements other than Bi by about a tenth.", "Spin–orbit coupling is left out, which can move the gradients at and beside Bi. In our tests it moved some heavy elements' by next to nothing, and Bi's in Bi₂Se₃ by over half.", "The gradient at Pd is what is left of large parts that cancel. In our repeats of gradients over 0.3 × 10²¹ V/m² that passed our other checks, our DFT code's and VASP's sizes differed by over a quarter at 3 of 36 sites of Pd and 12 of 55 of Pt."], "caution": "Some of these results are doubtful; see the notes after them.", "structure": {"cell": {"a": 5.113, "b": 29.48, "c": 5.028}, "sites": [["Ba", "2a", 0, 0, 0], ["Ba", "4j", 0, 0.3167, 0.5], ["Pd", "4i", 0, 0.1269, 0], ["Bi", "2c", 0.5, 0, 0.5], ["Bi", "4i", 0, 0.2208, 0], ["Bi", "4i", 0, 0.4121, 0], ["Bi", "4j", 0, 0.0865, 0.5]], "relaxed_in": "r²SCAN+rVV10", "starting_structure": "a calculated one from the Alexandria database"}, "values": {"sites": {"Ba1": {"Vzz_1e21_V_per_m2": -0.8, "asymmetry": 0.85, "isotope": "137Ba", "quadrupole_coupling_size_MHz": 4.59, "highest_NQR_line_MHz": 2.55}, "Ba2": {"Vzz_1e21_V_per_m2": -0.53, "asymmetry": 0.48, "isotope": "137Ba", "quadrupole_coupling_size_MHz": 3.04, "highest_NQR_line_MHz": 1.58}, "Pd": {"Vzz_1e21_V_per_m2": 2.23, "asymmetry": 0.8, "isotope": "105Pd", "quadrupole_coupling_size_MHz": 35.5, "highest_NQR_line_MHz": 9.7}, "Bi1": {"Vzz_1e21_V_per_m2": 82.6, "asymmetry": 0.03, "Vzz_axis": "along b", "isotope": "209Bi", "quadrupole_coupling_size_MHz": 842, "highest_NQR_line_MHz": 140}, "Bi2": {"Vzz_1e21_V_per_m2": 65.4, "asymmetry": 0.99, "isotope": "209Bi", "quadrupole_coupling_size_MHz": 667, "highest_NQR_line_MHz": 102}, "Bi3": {"Vzz_1e21_V_per_m2": -34.1, "asymmetry": 0.8, "Vzz_axis": "along b", "isotope": "209Bi", "quadrupole_coupling_size_MHz": 348, "highest_NQR_line_MHz": 54.9}, "Bi4": {"Vzz_1e21_V_per_m2": 41.2, "asymmetry": 0.97, "Vzz_axis": "along a", "isotope": "209Bi", "quadrupole_coupling_size_MHz": 420, "highest_NQR_line_MHz": 64.4}}}, "ground_state": {"method": "r²SCAN+rVV10", "program": "our DFT code", "energy_above_hull_meV_per_atom": 42, "magnetic_order": "none"}, "notes_on_the_results": {"notes": ["By Löwdin's projections, Bi1's p orbital along the axis of Vzz holds 0.84 electrons, and the two across it 1.12 each on average; Bi2's p orbital along the axis of Vzz holds 0.93 electrons, and the two across it 1.26 each on average; Bi4's p orbital along the axis of Vzz holds 1.00 electrons, and the two across it 1.14 each on average. These counts move charge from anions to cations, so they compare only between sites with like neighbours, and to about 0.03 electron. In our tests such counts followed large changes of a gradient, but not always those of about 10%.", "At Ba1, Ba2 and Pd, a coarser mesh of k-points may change the gradient by up to a quarter, or by 0.04 × 10²¹ V/m² where it is small.", "Where the asymmetry is near 1, Vzz's sign and axis say little."]}, "run_times": {"this_property": ["Our DFT code, r²SCAN+rVV10 single point with electric field gradients, 2 runs (12 atoms, 800 eV cutoff): 64 s (240 k-points) and 95 s (560 k-points) on 16 vCPUs (AMD EPYC).", "Our DFT code, r²SCAN+rVV10 single point (12 atoms, 240 k-points): 27 s on 16 vCPUs (AMD EPYC).", "Together these used 50 vCPU-minutes."]}}